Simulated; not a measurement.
{"formula": "YB", "space_group": "Pnma", "property": "surface energy and work function", "of": {"face": "(1 0 0)", "termination": "Y, with Y at 0.77 Å and 2 B at 0.87 Å beneath it as cut"}, "method": {"name": "r²SCAN on a slab", "program": "dft", "known_error": "In our r²SCAN tests on four faces of Fe and Ni, work functions were 0.25 to 1.0 eV too low, and Fe's mean surface energy matched measurement; other magnets' are untested."}, "notes": ["The slab was started in the crystal's magnetic order, and no other was tried at the face.", "The surface stress is rough: in our test on one face of a metal, it went from 0.8 to 1.9 N/m with the mesh and the thickness.", "The cut breaks 20.4 Y–B (2.73 to 2.91 Å) and 10.2 Y–Y (3.30 Å) bonds per nm², for the two new faces together.", "The slab is bare and stoichiometric. A learned potential (PET-OMat) chose its cut and starting positions, from which r²SCAN relaxed it. A reconstruction may have been missed, and no other thickness was tried."], "caution": "The crystal's structure or ground state is in some doubt; see the notes after the results.", "structure": {"cell": {"a": 7.482, "b": 5.824, "c": 6.731}, "sites": [["Y", "4c", 0.0944, 0.25, 0.1944], ["Y", "4c", 0.1972, 0.25, 0.6965], ["B", "8d", 0.0812, 0.6027, 0.4923]], "relaxed_in": "r²SCAN", "starting_structure": "a calculated one from the Alexandria database", "slab": {"atoms": 32, "thickness_A": 15.0, "surface_cell": {"a": 5.82, "b": 6.73, "gamma": 90.0}}}, "values": {"surface_energy_J_per_m2": 1.46, "work_function_eV": 2.8, "tensile_surface_stress_averaged_over_directions_N_per_m": 0.4, "outer_atoms_move_out_from_slab_middle_A": {"Y": -0.01}}, "ground_state": {"method": "r²SCAN", "program": "dft", "energy_above_hull_meV_per_atom": 52, "magnetic_order": "antiferromagnetic"}, "notes_on_the_results": {"notes": ["The remaining notes are on the crystal's structure and ground state.", "Another structure of this formula, one from Alexandria in space group Cmcm, lies 34 meV per atom below the crystal.", "Only some starts reach its moments, and DFT often gives such a metal moments that the real one lacks, so this one's may not be real."]}, "run_times": {"this_property": ["The learned potential PET-OMat, first guess at the structure, which DFT may not use (16 atoms): 10 s on 4 vCPUs (Intel Xeon).", "The learned potential PET-OMat, screening and relaxations of candidate slabs, 3 runs (at most 96 atoms): from 73 s (1 face) to 9.9 min (15 faces) on 16 vCPUs, summing to 13 min.", "r²SCAN relaxation in a fixed cell, 4 runs (spin-polarised, cell with vacuum): from 4.7 min (32 atoms, 35 k-points, 5 steps) to 7.8 min (48 atoms, 28 k-points, 6 steps) on 16 vCPUs (Intel Xeon), summing to 24 min.", "r²SCAN single point, 6 runs (spin-polarised): from 2.4 min (16 atoms, 810 k-points) to 10 min (32 atoms, 80 k-points, cell with vacuum) on 16 vCPUs (Intel Xeon), summing to 34 min.", "Together these used 19 vCPU-hours.", "These runs were for 3 cuts of its faces together."]}}